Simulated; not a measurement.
{"formula": "TlGdMnS3", "space_group": "Cmcm", "property": "Mössbauer parameters", "of": {"nucleus": "155Gd"}, "method": {"name": "r²SCAN+rVV10", "program": "dft", "known_error": "In our tests its isomer shifts missed 17 measured ones by 0.02 mm/s on average, of a range of 0.7."}, "notes": ["The parameters are for atoms at rest. Velocities are for the γ ray of 86.5 keV. The coupling is eQVzz, for the ground level's tabulated quadrupole moment Q of +1270 mb (Stone, IAEA, INDC(NDS)-0833, 2021).", "The isomer shift is against a source in SmPd₃, from the density at the nucleus by a straight line that is fitted to the measured shifts of 17 sites. Thirteen of those sites are in closely related silicides, and none is in an oxide. In our tests on three metals, Vzz was 0.4 to 1.6 times the measured one.", "Spin–orbit coupling is left out, which can move the gradients at and beside Tl and Gd. In our tests it moved some heavy elements' by next to nothing, and Bi's in Bi₂Se₃ by over half.", "The gradients are those of the magnetic state, whose order, uneven filling of the orbitals or slight distortion can give a site a gradient or an asymmetry that the structure's symmetry forbids.", "The remaining notes are on the crystal's structure and ground state.", "Without a U, the gap in r²SCAN+rVV10 of a compound with moments on an open d shell can be several times too narrow.", "r²SCAN+rVV10 can choose the wrong magnetic order, or give one to a crystal that really has none."], "structure": {"cell": {"a": 4.023, "b": 13.741, "c": 10.747}, "sites": [["Tl", "4c", 0, 0.2577, 0.25], ["Gd", "4a", 0, 0, 0], ["Mn", "4c", 0, 0.544, 0.25], ["S", "4c", 0, 0.9447, 0.25], ["S", "8f", 0, 0.3706, 0.5611]], "relaxed_in": "r²SCAN+rVV10", "starting_structure": "a calculated one from the Open Quantum Materials Database"}, "values": {"sites": {"Gd": {"isomer_shift_mm_per_s": 0.51, "quadrupole_coupling_mm_per_s": 3.95, "Vzz_1e21_V_per_m2": 8.97, "asymmetry": 0.44, "Vzz_axis": "at 78° to its shortest bond (to S)"}}}, "ground_state": {"method": "r²SCAN+rVV10", "program": "dft", "energy_above_hull_meV_per_atom": 48, "magnetic_order": "antiferromagnetic"}, "notes_on_the_results": {"notes": ["No hyperfine field is given, since in our tests at Eu and Gd its contact part was 3 to 8 times the whole measured field."]}, "run_times": {"this_property": ["r²SCAN+rVV10 single point with electric field gradients (24 atoms, 72 k-points, spin-polarised): 59 s on 16 vCPUs (AMD EPYC)."]}}